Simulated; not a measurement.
{"formula": "BaMg2PtZn", "space_group": "I4mm", "property": "plasma frequency and Fermi velocity", "method": {"name": "r²SCAN", "program": "The DFT code and BoltzTraP2 26.3.1", "known_error": "In our tests on 28 metals, its plasma frequencies missed the measured ones by 13% in the median and were mostly too high, most of all in the magnets Fe and FeSn, at 1.7 and 2.6 times the measured."}, "notes": ["BoltzTraP2 interpolated the bands from 387 irreducible k-points. The sums over the Fermi surface are at 300 K, without spin–orbit coupling. The plasma frequency is Drude's, unscreened. All electrons are taken to have one mean free path λ, which isn't calculated. Correlations that make electrons heavier are left out."], "values": {"plasma_frequency_eV": 4.46, "rms_fermi_velocity_1e5_m_per_s": 6.03, "resistivity_times_mean_free_path_1e-16_ohm_m2": 16.5, "lowest_plasma_frequency_eV": 4.37, "highest_plasma_frequency_eV": 4.51, "resistivity_times_mean_free_path_along_best_axis_1e-16_ohm_m2": 15.5, "resistivity_times_mean_free_path_along_worst_axis_1e-16_ohm_m2": 18.9}, "structure": {"cell": {"a": 4.482, "c": 12.08}, "sites": [["Ba", "2a", 0, 0, 0], ["Mg", "4b", 0, 0.5, 0.239], ["Pt", "2a", 0, 0, 0.6106], ["Zn", "2a", 0, 0, 0.3935]], "relaxed_in": "r²SCAN", "starting_structure": "a calculated one from the Open Quantum Materials Database"}, "ground_state": {"method": "r²SCAN", "program": "dft", "energy_above_hull_meV_per_atom": 53, "magnetic_order": "none"}, "notes_on_the_results": {"notes": ["The plasma frequency is 4.51 eV in the ab plane and 4.37 along c, with a root mean square of 4.46. On their own k-mesh, these sums have 0.51 states per eV and atom at the Fermi level.", "The resistivity times λ is 15.5 × 10⁻¹⁶ Ω m² in the ab plane and 18.9 along c, with a harmonic mean of 16.5."]}, "run_times": {"this_property": ["r²SCAN single point with band energies, 4 runs (5 atoms, 400 k-points): from 17 s (bands at 65 k-points) to 28 s (bands at 320 k-points) on 4 vCPUs (AMD EPYC), summing to 98 s.", "r²SCAN single point with band energies (5 atoms, 400 k-points, bands at 387 k-points): 11 s on 16 vCPUs (AMD EPYC).", "BoltzTraP2, band interpolation and Boltzmann transport, 3 runs (5 atoms, 5 bands): from 9 s (65 irreducible k-points) to 11 s (161 irreducible k-points) on 4 vCPUs (AMD EPYC), summing to 29 s.", "Together these used 11 vCPU-minutes."]}}